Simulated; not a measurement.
{"formula": "In7GaO12", "space_group": "C2/c", "property": "barrier to an ion's migration", "of": {"ion": "O", "charge": -2, "mechanism": "vacancy", "path": "the easiest"}, "method": {"name": "HSE06 in a supercell, on paths from nudged elastic bands in the learned potential PET-MAD", "program": "The DFT code, with UPET 0.3.1 and ASE 3.30 for the paths", "known_error": "In our tests on 21 barriers of charged defects in insulators, nearly all of them vacancies, HSE06 missed the measured one by 0.16 eV on average and was too low in 17, where r²SCAN missed by 0.13 eV."}, "notes": ["The barrier is the least energy, above the lowest form of one isolated vacancy, at which the hops that were found join into an endless path. The energy to make the vacancy, its binding to other defects, and zero-point motion are left out.", "The supercell has 80 atoms and repeats every 10.0 Å, with the crystal's lattice held. The vacancy is made by removing O²⁻, against a uniform background charge, so no polaron goes with it. The lattice is r²SCAN's, and HSE06's own could give another barrier. The potential has no notion of charge, so its own energies may be those of another charge.", "The potential's own figures come from structures that the learned potential PET-MAD relaxed and DFT didn't. The potential was trained on r²SCAN, and has no notion of charge.", "HSE06 samples the supercell's whole zone with one special k-point.", "The limiting hop is that of DFT's path, and needn't be the one that sets the potential's own barrier.", "An element's sites are numbered in the order in which the structure lists them.", "The search follows a limited number of forms and hops, and can miss a lower path.", "Fixed settings of the search for hops, unless a run says otherwise: BFGS relaxes the defect's forms to 0.015 eV/Å or for 150 steps, whichever comes first. Each hop is first relaxed halfway along, in up to 5 of the roomiest ways past the atoms in between. Only hops that may bear on a barrier, and a few more, get a band, by one of those ways. Another way gets one only if its middle lies below that band's top, so a lower way can be missed. A band starts with 5 to 9 images between its ends, and has springs of 1 eV/Å² and the improved tangent. FIRE moves it to 0.3 eV/Å or for 25 steps, and then, with its top image climbing and looser limits for the others, to 0.04 eV/Å or for 80 steps. A band that passes a resting place is split there. A top image that hasn't settled is then moved on its own, by BFGS. A hop is given up if its ends relax to other places, if over 0.12 eV/Å is left on its top image, or if an atom jumps over 2.2 Å between images. In a larger cell BFGS relaxes each form and saddle to 0.01 eV/Å or for 110 steps, with a saddle kept from moving along its band. Any band still running 120 minutes into the search is stopped, and so is any relaxation at 180 minutes.", "Fixed settings of DFT's correction of a hop: it takes up to 10 quasi-Newton steps, which start from the potential's force constants and move no atom over 0.2 Å. They end once the next is predicted to change the energy by under 0.02 eV, or 0.06 after the last that is allowed, and that change is added. A saddle whose first forces reach 0.15 eV/Å (rms) is also tested by a step off it, if any step is left. HSE06 takes its own such steps after the semilocal functional's, from that one's geometry and force constants wherever it has settled the cell.", "The remaining notes are on the crystal's structure and ground state.", "The gap of an oxide of Zn, Cd, In or tetravalent Sn in r²SCAN is often half the real one."], "caution": "Some of these results are doubtful; see the notes after them.", "structure": {"cell": {"a": 14.171, "b": 10.045, "c": 10.043, "beta": 134.84}, "sites": [["In", "4a", 0, 0, 0], ["In", "4e", 0, 0.2204, 0.25], ["In", "4e", 0, 0.7093, 0.25], ["In", "8f", 0.2148, 0.2512, 0.7178], ["In", "8f", 0.2446, 0.4973, 0.5299], ["Ga", "4b", 0, 0.5, 0], ["O", "8f", 0.0841, 0.3729, 0.4545], ["O", "8f", 0.098, 0.1341, 0.7419], ["O", "8f", 0.1269, 0.3665, 0.0392], ["O", "8f", 0.1336, 0.4155, 0.7617], ["O", "8f", 0.1346, 0.1396, 0.2293], ["O", "8f", 0.1398, 0.0983, 0.5065]], "relaxed_in": "r²SCAN", "starting_structure": "an ordered model of a disordered alloy, made by putting other elements into a structure from the Materials Project or the Crystallography Open Database and relaxing it with the learned potential PET-OMat"}, "values": {"barrier_eV": 0.99, "path_crosses_the_crystal": "along [101]", "hops_calculated_in_DFT": [{"between": "O4 and O2", "length_Å": 2.85, "saddle_above_the_lowest_form_eV": 0.84}, {"between": "O3 and O1", "length_Å": 2.69, "saddle_above_the_lowest_form_eV": 0.91}, {"between": "O1 and O6", "length_Å": 2.81, "saddle_above_the_lowest_form_eV": 0.98}, {"between": "O3 and O4", "length_Å": 2.7, "saddle_above_the_lowest_form_eV": 0.99}, {"between": "O4 and O6", "length_Å": 2.93, "saddle_above_the_lowest_form_eV": 1.0}, {"between": "O1 and O1", "length_Å": 2.96, "direction": "in the ac plane", "saddle_above_the_lowest_form_eV": 1.02}, {"between": "O2 and O2", "length_Å": 2.9, "direction": "along a", "saddle_above_the_lowest_form_eV": 1.05}, {"between": "O4 and O1", "length_Å": 2.67, "saddle_above_the_lowest_form_eV": 1.05}, {"between": "O4 and O1", "length_Å": 3.05, "direction": "along ⟨111⟩", "saddle_above_the_lowest_form_eV": 1.15}], "energy_above_the_lowest_form_eV": {"O3": 0.0, "O4": 0.13, "O1": 0.14}, "neighbours_of_the_moving_ion": {"at_the_limiting_saddle": "1 Ga at 1.79 Å and 1 In at 2.01 Å", "nearest_other_atom_there": "O at 2.59 Å", "nearest_Ga_there_had_they_not_moved": "1.53 Å", "nearest_Ga_when_it_is_on_its_lattice_site": "1 at 2.05 Å"}, "by_the_learned_potential_alone": {"barrier_without_size_correction_eV": 1.04, "energies_along_the_limiting_hop_without_size_correction_eV": [0.0, 0.3, 0.8, 1.1, 0.89, 0.42, 0.14], "limiting_hop_bows_by_Å": 0.2}}, "ground_state": {"method": "r²SCAN", "program": "dft", "energy_above_hull_meV_per_atom": 19, "magnetic_order": "none"}, "notes_on_the_results": {"notes": ["As the potential relaxes it in this supercell, without DFT, the vacancy is lowest at O3. It is 0.13 eV higher at O4, 0.16 eV higher at O1, 0.41 eV higher at O2 and 0.44 eV higher at O6.", "The path also needs 1 other kind of hop, with a lower saddle, which this calculation left to the potential.", "The barrier isn't corrected for the strain between the defect and its periodic copies, which is often worth 0.1 eV. The potential's correction, from a cell of 320 atoms (17.4 Å), wasn't applied, since its energies shift there against each other by up to 0.13 eV, which for an anion's vacancy may come from a change of its charge in the potential, and not from strain. By a sum over point charges, the charge's interaction with its copies makes the barrier too high by about 0.5 eV divided by the static permittivity, which wasn't calculated.", "For comparison, r²SCAN by the DFT code puts the limiting saddle 1.05 eV above the same form of the vacancy, in the same supercell, where HSE06 has 0.99. r²SCAN's forces were already small for the vacancy and the saddle, which it left as the potential had relaxed them.", "On the vacancy as the potential had relaxed it, HSE06 found forces of 0.11 eV/Å (rms), and took 1 step, which moved atoms by up to 0.04 Å. On the saddle as the potential had relaxed it, HSE06 found forces of 0.12 eV/Å (rms), and took 1 step, which moved atoms by up to 0.06 Å.", "Of 39 candidate hops, the potential has a finished band for 21. With no correction for the cell's size, it has the limiting hop's top at 1.10 eV. The lowest hops that this calculation left to the potential are one from O3 to O4, of 2.90 Å, with its top at 0.68 eV; one from O3 to O2, of 2.82 Å in the ac plane, at 0.74 eV; one from O3 to O5, of 2.93 Å, at 0.97 eV. Those with no finished band include one from O4 to O5, of 3.27 Å, whose roughly relaxed middle lies at 1.60 eV.", "HSE06's barrier was sought only for the easiest path. In the semilocal functional, the easiest path takes 0.99 eV, and joining hops into one network in all three directions takes 1.10 eV, by a calculation that rests partly on structures which only the potential relaxed.", "In the supercell the potential has 1.04 eV for the saddle that limits its own easiest path, and on the same structures, with no atom moved, a second potential, PET-OMat, has 1.01 eV."]}, "run_times": {"this_property": ["HSE06 single point, 25 runs: from 41 s to 52 s (both of those: 79 atoms, 1 k-point, charged cell) on 16 vCPUs, summing to 19 min.", "r²SCAN single point, 14 runs: from 13 s (40 atoms, 4 k-points) to 31 s (79 atoms, 1 k-point, charged cell) on 4 vCPUs (AMD EPYC), summing to 5.9 min.", "The learned potential PET-MAD, relaxations and nudged elastic bands for a vacancy's hops, then single points of the smaller cell in PET-OMat (79 atoms, at least 21 paths, minima and saddles relaxed again with 319 atoms): 16 min on 16 vCPUs (Intel Xeon).", "The learned potential PET-MAD, finite-difference Hessian to precondition DFT's steps, 12 runs (79 atoms): 56 s to 1.9 min each on 4 vCPUs, summing to 20 min.", "Together these used 11 vCPU-hours."]}}